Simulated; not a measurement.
{"material": "P6₃/mmc Ti₂AlC(0001) on Cmce Ga(100)", "family": "joints between two conductors", "design": {"substrate": "Ga", "film": "Ti2AlC", "fit": 1}, "method": "One abrupt interface between two stoichiometric slabs in vacuum, at 0 K, with the film strained to the substrate. Indices are on the axes of each space group's standard setting. Each crystal was relaxed beforehand in r²SCAN+rVV10 in VASP. The learned potential PET-MAD ranked its faces and endings, and with D3 chose the arrangement, and but for magnetic metals and some other magnets set the film's thinning and inner displacements and each slab's far face, which DFT holds as they are. r²SCAN+rVV10 in our DFT code (PAW, 480 eV, dipole correction) relaxed up to 6 Å on each side of the interface, and the same atoms of each slab alone, for up to three pairs of endings. The values are those of the pair with the highest work of separation less the cost of its two cuts, which is the potential's less what the bare slabs gain in DFT.", "check_against_measurements": {"summary": "The works were compared with published values for 30 pairs. The 6 pairs of solid elements, whose values rest on estimated surface energies, were 0.27 J/m² off (root mean square), but the 24 of a metal on a carbide, nitride or boride, mostly measured as liquid drops and then raised by 28% (the median by which the solid metals' calculated surface energies exceed their liquids' measured surface tensions), were 1.3 J/m² too high on average, and their differences hardly beat predicting none (1.15 against 1.26 J/m²). The work functions of 41 faces, nearly all of elements, were 0.31 eV off, and 0.11 eV too low on average. Works between other compounds, and the distance, are unchecked. About a fifth of the library was added after this comparison: most of its magnets, ordered alloys and semimetals, every crystal of over 24 atoms, and those with Pr, Nd or a noble gas.", "properties": {"work of separation": {"bar": "missed, with an error in a change of 1.18 J/m², against a bar of 0.45 and 1.44 for predicting no change", "least_change_taken_as_resolved": "1.45 J/m²"}, "contact potential": {"bar": "missed, with an error in a change of 0.41 eV, against a bar of 0.30 and 0.82 for predicting no change", "least_change_taken_as_resolved": "0.45 eV"}}}, "warnings": ["Nothing tests how far the two crystals would react in time, or whether this interface could be grown. Other faces, endings or oxygen contents can give very different values."], "caution": "Some of these results are doubtful; see the notes after them.", "substrate": {"formula": "Ga", "space_group": "Cmce", "lattice_lengths_A": [4.465, 7.564, 4.483], "face": "(100)", "cells_in_the_ending": 1, "outer_planes_before_relaxing": "Ga₄, Ga₄ at 2.2 Å", "bare_work_function_eV": 4.47}, "film": {"formula": "Ti2AlC", "space_group": "P6_3/mmc", "lattice_lengths_A": [3.052, 3.052, 13.682], "face": "(0001)", "cells_in_the_ending": 1, "outer_planes_before_relaxing": "Ti, C at 1.1 Å, Ti at 2.3 Å", "on_the_relaxed_bare_face": "each element's outermost atom lies at a depth of 0.0 Å for Ti, 1.2 Å for C and 4.7 Å for Al", "note": "The lattice lengths are the unstrained crystal's, and the bare levels the strained film's.", "bare_work_function_eV": 4.74}, "fit": "9 cells of Ti₂AlC(0001) on 2 of Ga(100), with [2-1-10] along [01-1], in 67.8 Å² and 120 atoms; the film is strained by −2.1% and −4.6% in the plane and +1.8% along its normal", "values": {"work_of_separation_J_per_m2": 3.58, "shortest_distance_across_A": 2.63, "contact_potential_eV": 0.27}, "standard_errors": {}, "definitions": {"work_of_separation_J_per_m2": "The energy to part the interface into two relaxed slabs, with the film still strained.", "shortest_distance_across_A": "The shortest distance between an atom of the substrate and one of the film.", "contact_potential_eV": "The film's work function less the substrate's, on the bare faces that join."}, "search": ["the learned potential PET-MAD, with D3's dispersion, relaxed 32 placings of 2 pairs of endings, and has a work of separation of 3.91 J/m² for this one", "Ga ends, before relaxing and in one cell of its face, in Ga₄, Ga₄ at 2.2 Å", "Ti₂AlC ends, before relaxing and in one cell of its face, in Ti, C at 1.1 Å, Ti at 2.3 Å"], "other_endings": [], "bonding": "shortest distance across 2.63 Å (Ti–Ga, the film's atom first); contacts within 1.17 times their covalent radii and 0.7 Å of both atoms' shortest: Ti–Ga 35.4 per nm² at 2.63–3.25 Å", "structure": {"cell_A": [[4.483, 7.564, 0.0], [-4.483, 7.564, 0.0], [0.0, 0.0, 38.4]], "symbols": "Ga Ga Ga Ga Ga Ga Ga Ga Ga Ga Ga Ga Ga Ga Ga Ga Ga Ga Ga Ga Ga Ga Ga Ga Ga Ga Ga Ga Ga Ga Ga Ga Ga Ga Ga Ga Ga Ga Ga Ga Ga Ga Ga Ga Ga Ga Ga Ga Al Ti C Ti Al Ti C Ti Al Ti C Ti Al Ti C Ti Al Ti C Ti Al Ti C Ti Al Ti C Ti Al Ti C Ti Al Ti C Ti Al Ti C Ti Al Ti C Ti Al Ti C Ti Al Ti C Ti Al Ti C Ti Al Ti C Ti Al Ti C Ti Al Ti C Ti Al Ti C Ti", "substrate_atoms": 48, "positions_from_the_learned_potential_A": [[-2.46, 8.81, 6.81], [2.46, 6.3, 6.81], [-0.22, 10.09, 6.8], [0.22, 5.03, 6.81], [1.79, 4.94, 9.07], [-1.79, 10.19, 9.06], [-0.44, 13.97, 9.06], [0.45, 1.16, 9.06], [-2.62, 8.74, 11.28], [2.62, 6.38, 11.28], [-0.38, 10.17, 11.28], [0.38, 4.96, 11.28], [1.91, 4.97, 13.53], [-1.9, 10.16, 13.5], [-0.34, 13.93, 13.45], [0.3, 1.19, 13.46], [-2.66, 8.55, 15.51], [2.7, 6.56, 15.64], [-0.64, 10.15, 15.82], [0.5, 4.98, 15.81], [1.48, 6.22, 17.91], [-1.77, 11.28, 17.88], [-0.24, 13.98, 17.83], [-3.43, 8.91, 17.88], [2.02, 8.81, 6.81], [-2.02, 6.3, 6.81], [-0.22, 2.52, 6.8], [0.22, 12.6, 6.81], [-2.69, 4.94, 9.07], [2.69, 10.19, 9.06], [-0.44, 6.41, 9.06], [0.45, 8.72, 9.06], [1.86, 8.74, 11.28], [-1.86, 6.38, 11.28], [-0.38, 2.6, 11.28], [0.38, 12.53, 11.28], [-2.58, 4.93, 13.45], [2.58, 10.15, 13.49], [-0.28, 6.38, 13.45], [0.35, 8.78, 13.49], [1.77, 8.88, 15.74], [-1.84, 6.25, 15.53], [-0.28, 2.61, 15.73], [0.33, 12.46, 15.67], [1.47, 11.94, 17.9], [2.98, 9.74, 17.94], [-1.16, 6.25, 17.91], [0.11, 8.77, 17.89], [-1.55, 6.37, 31.6], [-1.55, 4.68, 29.33], [-3.05, 5.51, 28.15], [-1.55, 6.35, 26.97], [-1.56, 4.66, 24.69], [-1.56, 6.35, 22.4], [-3.04, 5.51, 21.22], [-1.54, 4.66, 20.08], [-0.05, 8.9, 31.6], [-0.06, 7.2, 29.33], [-1.55, 8.03, 28.15], [-0.06, 8.87, 26.97], [-0.06, 7.18, 24.69], [-0.06, 8.87, 22.4], [-1.56, 8.02, 21.21], [-0.03, 7.2, 20.06], [1.44, 11.42, 31.6], [1.44, 9.72, 29.33], [-0.06, 10.56, 28.15], [1.44, 11.39, 26.97], [1.43, 9.71, 24.69], [1.42, 11.4, 22.42], [-0.07, 10.56, 21.23], [1.43, 9.77, 20.09], [-0.05, 3.85, 31.6], [-0.06, 2.16, 29.33], [-1.55, 2.99, 28.15], [-0.06, 3.83, 26.97], [-0.06, 2.14, 24.69], [-0.05, 3.83, 22.43], [-1.55, 2.99, 21.28], [-0.05, 2.17, 20.13], [1.44, 6.37, 31.6], [1.44, 4.68, 29.33], [-0.06, 5.51, 28.15], [1.44, 6.35, 26.97], [1.43, 4.66, 24.69], [1.44, 6.36, 22.41], [-0.05, 5.51, 21.25], [1.44, 4.67, 20.08], [2.94, 8.9, 31.6], [2.93, 7.2, 29.33], [1.44, 8.03, 28.15], [2.93, 8.87, 26.97], [2.93, 7.18, 24.69], [2.93, 8.86, 22.42], [1.45, 8.05, 21.23], [2.92, 7.24, 20.03], [-3.04, 8.9, 31.6], [-3.05, 7.2, 29.33], [-0.06, 0.47, 28.15], [-3.05, 8.87, 26.97], [-3.05, 7.18, 24.69], [-3.03, 8.85, 22.41], [-0.05, 0.47, 21.22], [-3.04, 7.17, 20.0], [-1.55, 11.42, 31.6], [-1.55, 9.72, 29.33], [1.44, 2.99, 28.15], [-1.55, 11.39, 26.97], [-1.56, 9.71, 24.69], [-1.55, 11.4, 22.42], [1.45, 2.99, 21.26], [-1.56, 9.71, 20.04], [-0.05, 13.94, 31.6], [-0.06, 12.24, 29.33], [2.93, 5.51, 28.15], [-0.06, 13.91, 26.97], [-0.06, 12.23, 24.69], [-0.06, 13.91, 22.39], [2.92, 5.53, 21.22], [-0.08, 12.25, 20.06]], "relaxed_positions_A": [[-2.46, 8.81, 6.81], [2.46, 6.3, 6.81], [-0.22, 10.09, 6.8], [0.22, 5.03, 6.81], [1.79, 4.94, 9.07], [-1.79, 10.19, 9.06], [-0.44, 13.97, 9.06], [0.45, 1.16, 9.06], [-2.62, 8.74, 11.28], [2.62, 6.38, 11.28], [-0.38, 10.17, 11.28], [0.38, 4.96, 11.28], [1.86, 4.97, 13.52], [-1.87, 10.19, 13.5], [-0.36, 13.95, 13.43], [0.36, 1.18, 13.48], [-2.66, 8.61, 15.59], [2.7, 6.52, 15.64], [-0.51, 10.08, 15.76], [0.44, 5.01, 15.82], [1.49, 6.21, 17.93], [-1.46, 11.28, 17.95], [-0.22, 13.95, 17.88], [-3.4, 9.01, 17.96], [2.02, 8.81, 6.81], [-2.02, 6.3, 6.81], [-0.22, 2.52, 6.8], [0.22, 12.6, 6.81], [-2.69, 4.94, 9.07], [2.69, 10.19, 9.06], [-0.44, 6.41, 9.06], [0.45, 8.72, 9.06], [1.86, 8.74, 11.28], [-1.86, 6.38, 11.28], [-0.38, 2.6, 11.28], [0.38, 12.53, 11.28], [-2.63, 4.92, 13.46], [2.64, 10.17, 13.48], [-0.33, 6.39, 13.46], [0.39, 8.76, 13.48], [1.85, 8.85, 15.72], [-1.87, 6.3, 15.54], [-0.28, 2.64, 15.76], [0.33, 12.45, 15.7], [1.43, 11.88, 17.99], [2.97, 9.72, 17.99], [-1.16, 6.22, 17.93], [0.17, 8.76, 17.93], [-1.56, 6.36, 31.68], [-1.56, 4.67, 29.41], [-3.06, 5.5, 28.23], [-1.56, 6.34, 27.05], [-1.57, 4.65, 24.77], [-1.56, 6.35, 22.46], [-3.06, 5.51, 21.3], [-1.56, 4.65, 20.15], [-0.07, 8.88, 31.68], [-0.07, 7.19, 29.41], [-1.56, 8.02, 28.23], [-0.07, 8.86, 27.05], [-0.08, 7.17, 24.77], [-0.08, 8.87, 22.46], [-1.57, 8.02, 21.26], [-0.05, 7.19, 20.1], [1.43, 11.4, 31.68], [1.42, 9.71, 29.41], [-0.07, 10.54, 28.23], [1.42, 11.38, 27.05], [1.42, 9.69, 24.77], [1.41, 11.4, 22.49], [-0.09, 10.56, 21.31], [1.41, 9.76, 20.15], [-0.07, 3.84, 31.68], [-0.07, 2.14, 29.41], [-1.56, 2.98, 28.23], [-0.07, 3.81, 27.05], [-0.08, 2.13, 24.77], [-0.06, 3.83, 22.49], [-1.58, 2.99, 21.35], [-0.08, 2.16, 20.21], [1.43, 6.36, 31.68], [1.42, 4.67, 29.41], [-0.07, 5.5, 28.23], [1.42, 6.34, 27.05], [1.42, 4.65, 24.77], [1.42, 6.35, 22.46], [-0.06, 5.5, 21.3], [1.43, 4.65, 20.11], [2.92, 8.88, 31.68], [2.92, 7.19, 29.41], [1.42, 8.02, 28.23], [2.92, 8.86, 27.05], [2.91, 7.17, 24.77], [2.91, 8.86, 22.49], [1.42, 8.05, 21.29], [2.9, 7.23, 20.08], [-3.06, 8.88, 31.68], [-3.06, 7.19, 29.41], [-0.07, 0.46, 28.23], [-3.06, 8.86, 27.05], [-3.06, 7.17, 24.77], [-3.05, 8.85, 22.47], [-0.07, 0.46, 21.28], [-3.06, 7.17, 20.06], [-1.56, 11.4, 31.68], [-1.56, 9.71, 29.41], [1.42, 2.98, 28.23], [-1.56, 11.38, 27.05], [-1.57, 9.69, 24.77], [-1.57, 11.4, 22.48], [1.43, 2.98, 21.31], [-1.57, 9.7, 20.11], [-0.07, 13.92, 31.68], [-0.07, 12.23, 29.41], [2.92, 5.5, 28.23], [-0.07, 13.9, 27.05], [-0.08, 12.21, 24.77], [-0.08, 13.91, 22.46], [2.9, 5.53, 21.27], [-0.09, 12.25, 20.14]], "largest_force_eV_per_A": 0.034}, "notes_on_the_results": {"warnings": ["The joined cell has rearranged, moving an atom of Ga in Ga by 1.3 Å, and another search could end elsewhere."]}, "run_times": ["structure search with the learned potential PET-MAD and D3 (120 atoms): 206 s on 16 vCPUs (AMD EPYC).", "r²SCAN+rVV10 relaxation of a slab in our DFT code, 3 runs (48 to 120 atoms): 36 to 300 s each on 16 vCPUs (AMD EPYC, Intel Xeon).", "r²SCAN+rVV10 single point of a slab in our DFT code, 3 runs (48 to 120 atoms): 50 to 173 s each on 16 vCPUs (AMD EPYC, Intel Xeon)."]}